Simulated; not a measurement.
{"formula": "C10H10Br2CdN2S2", "space_group": "Fdd2", "property": "refractive index and optical absorption", "method": {"name": "r²SCAN+rVV10 by independent particles, moved to HSE06's gap, without excitons, local fields, phonons or spin–orbit coupling", "program": "dft", "known_error": "In our tests on three crystals of molecules or rare-gas atoms the refractive index was 6 to 9% too high, partly because their relaxed cells are denser than the measured ones."}, "notes": ["Local fields, which are strong in a molecule or a molecular ion, would lower the index most along its bonds, and can halve the birefringence.", "The onsets rest on HSE06's gap, which is too narrow in such crystals, and leave out excitons, which lower a real edge and so take back much of that error, or reverse it. In our two tests, that gap lay 0.3 and 0.4 eV above the measured edge of absorption.", "The remaining notes are on the crystal's structure and ground state.", "In a crystal of molecules, the gap in r²SCAN+rVV10 was typically 35 to 45% narrower than by G₀W₀ in our tests."], "values": {"refractive_index_at_long_wavelengths": 1.89, "electronic_permittivity": 3.57, "refractive_index_at_589_nm": 1.97, "refractive_index_at_589_nm_by_polarisation": {"along a": 2.05, "along b": 2.01, "along c": 1.84}, "birefringence_at_long_wavelengths": 0.177, "birefringence_at_589_nm": 0.207, "abbe_number": 14, "onset_of_direct_absorption_at_1_per_μm_eV": 3.62, "onset_above_band_gap_eV": 0.07, "onset_of_direct_absorption_at_10_per_μm_eV": 3.7, "direct_absorption_at_589_nm_per_μm": 0, "efficiency_of_an_ideal_solar_cell_0.5_μm_thick_by_direct_absorption_percent": 0.8}, "structure": {"cell": {"a": 12.939, "b": 28.383, "c": 7.822}, "sites": [["N", "16b", 0.0526, 0.14, 0], ["H", "16b", -0.0003, 0.1614, 0.0599], ["H", "16b", -0.0195, 0.4006, 0.0223], ["H", "16b", -0.0055, 0.3124, 0.0442], ["H", "16b", 0.1107, 0.0264, 0.948], ["H", "16b", 0.1297, 0.199, 0.9143], ["Cd", "8a", 0, 0, 0.2686], ["C", "16b", 0.0405, 0.0926, 0.0148], ["C", "16b", 0.044, 0.384, 0.0892], ["C", "16b", 0.0521, 0.3349, 0.1023], ["C", "16b", 0.1168, 0.0644, 0.9389], ["C", "16b", 0.1313, 0.1608, 0.9161], ["S", "16b", 0.068, 0.4275, 0.6181], ["Br", "16b", 0.0879, 0.2762, 0.6956]], "relaxed_in": "r²SCAN+rVV10", "starting_structure": "a measured one from the Crystallography Open Database"}, "ground_state": {"method": "r²SCAN+rVV10", "program": "dft", "energy_above_hull_meV_per_atom": 198, "magnetic_order": "none"}, "notes_on_the_results": {"notes": ["Every transition is moved up by 0.73 eV, which makes the least direct gap 3.60 eV, as in HSE06. The band gap in HSE06 is 3.56 eV, and without phonons nothing is absorbed between the two.", "The transition across r²SCAN+rVV10's least direct gap, at Γ, is weak: its Kane energy 2|p|²/m is 0.18 eV, as a mean over polarisations (0.54 along a, 0.00 along b and 0.00 along c). The first transition at that point whose mean Kane energy is 1 eV or more lies 0.88 eV higher.", "The polarisations' onsets lie close together: their spread, from where one reaches 1 per μm to where all do, is 0.05 eV.", "Up to 11 eV, the mean ε₂, smoothed by 0.1 eV, has 6 peaks, of which the lowest in energy and the most prominent are 3.8 at 3.9 eV, 3.1 at 4.7 eV, 3.2 at 6.4 eV and 3.1 at 6.8 eV."]}, "run_times": {"this_property": ["HSE06 single point with band energies (54 atoms, 15 k-points, bands at 5 k-points): 73 s on 32 vCPUs (Intel Xeon).", "r²SCAN+rVV10 single point with independent-particle optics (54 atoms, 24 k-points, 12-point k-mesh for the optics, 262 bands, k·p interpolation between the k-points): 48 s on 16 vCPUs (AMD EPYC).", "r²SCAN+rVV10 single point with independent-particle optics (54 atoms, 24 k-points, 1 k-point for the optics, 83 empty bands): 45 s on 16 vCPUs (AMD EPYC).", "Together these used 64 vCPU-minutes."]}}